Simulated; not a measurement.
{"formula": "La4In3", "space_group": "R-3", "property": "magnetic moments under pressure", "method": {"name": "r²SCAN, from cells of slightly less and more volume with the shape and atoms relaxed, at 0 K", "program": "dft", "known_error": "In our tests of r²SCAN on three strongly magnetic metals, the net moment's fall with pressure was within 12% of the measured one in two of them, but three times too small in YFe₂, and in 29 crystals whose d ln m/d ln V was 1 or more, another meta-GGA found no magnetic order in half, and typically differed by a factor of two in the rest."}, "caution": "The crystal's structure or ground state is in some doubt; see the notes after the results.", "values": {"log_moment_slope_with_log_volume": 6.23, "hydrostatic_bulk_modulus_GPa": 41.9}, "structure": {"cell": {"a": 14.848, "c": 6.917}, "sites": [["La", "3a", 0, 0, 0], ["La", "3b", 0, 0, 0.5], ["La", "18f", 0.0639, 0.2579, 0.2157], ["In", "18f", 0.0601, 0.2334, 0.7287]], "relaxed_in": "r²SCAN", "starting_structure": "a calculated one from the Alexandria database"}, "ground_state": {"method": "r²SCAN", "program": "dft", "energy_above_hull_meV_per_atom": 38, "magnetic_order": "antiferromagnetic"}, "notes_on_the_results": {"notes": ["With 2% less and more volume (steps of 0.02 in ln V), and the shape and atoms relaxed, in the same magnetic order, the pressure changes by +0.90 and −0.78 GPa, which is a bulk modulus of 41.9 GPa. Each 1% of volume changes a by 0.32% and c by 0.36%.", "The integral of the spin density's size, which is 0.14 μB per atom, changes by −11.02% when squeezed and by +13.90% when stretched, so d ln m/d ln V is 6.23.", "The remaining notes are on the crystal's structure and ground state.", "Only some starts reach its moments, and DFT often gives such a metal moments that the real one lacks, so this one's may not be real."]}, "run_times": {"this_property": ["r²SCAN relaxation in a fixed cell, 5 runs (28 atoms, 5×5×5 k-mesh, spin-polarised): from 3.2 min (3 steps) to 8.1 min (6 steps) on 16 vCPUs (AMD EPYC), summing to 28 min."]}}